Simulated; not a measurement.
{"formula": "La2Pt6GeB", "space_group": "I4mm", "property": "optical response and colour of a metal", "method": {"name": "r²SCAN", "program": "dft", "known_error": "In our tests on 21 metals, its reflectance near 633 nm missed the measured one by 4 percentage points in the median, but by 19 to 28 in copper, TiN and AuAl₂, and in an earlier test by 38 in VN."}, "notes": ["The spectrum is that of independent particles, without local fields or spin–orbit coupling. The free electrons' damping isn't calculated, but taken as 0.1 eV. The transitions between bands are smeared by 0.1 eV, and their lifetimes, which would smooth peaks and dips, are left out.", "A reflectance is a flat surface's at normal incidence, and the colour is that of its mirror reflection in daylight. They and ε are means over polarisations. The film is free-standing and has that mean ε, and the sunlight is AM1.5G. The sphere is far smaller than the wavelength, and a value for a range is a mean over photon energy.", "r²SCAN misplaces the f levels of La, so the transitions from or to them are unreliable.", "The lowest plasmon is taken as the first energy at which ε₁ rises through zero with an ε₂ under 2, or under 5 if that zero is sharp. The strongest peak of energy loss can lie far higher. Over 8 eV ε₁ often grazes zero, so the plasmon can be many eV wide, and another zero could have counted. Its energy hasn't been tested against measurement."], "structure": {"cell": {"a": 5.83, "c": 10.733}, "sites": [["La", "4b", 0, 0.5, 0], ["Pt", "2a", 0, 0, 0.0531], ["Pt", "2a", 0, 0, 0.5735], ["Pt", "8c", 0.2385, 0.2385, 0.7512], ["Ge", "2a", 0, 0, 0.3548], ["B", "2a", 0, 0, 0.8546]], "relaxed_in": "r²SCAN", "starting_structure": "a calculated one from the Alexandria database"}, "values": {"unscreened_plasma_energy_of_free_electrons_eV": 3.81, "least_unscreened_plasma_energy_over_polarisations_eV": 3.23, "polarisation_of_plasmon_and_onset": "along c", "lowest_plasmon_eV": 12.83, "interband_onset_eV": null, "reflectance_percent": {"450 nm": 51, "550 nm": 53, "633 nm": 60, "650 nm": 62}, "permittivity_at_633_nm": {"ε1": -4.9, "ε2": 22}, "interband_ε2": {"0.5 eV": 24, "0.75 eV": 24, "1 eV": 31, "1.25 eV": 33, "1.5 eV": 33, "2 eV": 21, "3 eV": 15, "5 eV": 7.4}, "plasmonic_quality_−ε1/ε2_at_633_nm": 0.22, "colour_CIELAB": {"L*": 78, "a*": 2, "b*": 2, "C*": 3}, "sunlight_absorbed_by_an_opaque_piece_percent": 42, "daylight_through_a_10_nm_film_percent": 22, "width_of_hyperbolic_range_eV": 0.0, "absorption_of_a_small_sphere_in_water_um2_per_um3": {"400 to 700 nm": 14, "700 to 1350 nm": 4.0}, "mean_interband_ε2_from_800_to_2500_nm": 29}, "ground_state": {"method": "r²SCAN", "program": "dft", "energy_above_hull_meV_per_atom": 37, "magnetic_order": "none"}, "notes_on_the_results": {"notes": ["The free electrons' plasma energy is 3.81 eV (3.2 across c and 4.8 along c). The plasmon is given for light polarised along c, where the crystal conducts best. That polarisation's ε₁ first rises through zero at 1.11 eV, but with an ε₂ of 26 that is too damped to count as a plasmon. The lowest zero that is sharp, or has little loss, is the plasmon at 12.83 eV.", "Up to 8 eV, the mean ε₂ of the transitions between bands has a local peak of 33 at 1.6 eV. For light polarised along c, the ε₂ of the transitions between bands is already over 1 at 0.3 eV, the lowest energy that is looked at, so no onset is given. A clear window, in which it stays under 1 just above the plasmon, is looked for only where the plasmon lies under 5 eV.", "At 633 nm, depending on the polarisation, it reflects 62% across c and 56% along c, a contrast of 6 points.", "The absorption of a small sphere of it in water has no strong, clear peak between 0.5 and 5 eV, but rises to 61 μm² per μm³ by 5 eV. The sphere's plasmon needs ε₁ near −3.5 and a small ε₂.", "From 5.57 eV to 6.75 eV, ε₁ is negative for one polarisation and positive for another, and that is the widest of several such stretches. But to count as hyperbolic it has to be larger in size than ε₂ in both, and no such range is 0.05 eV wide. Within that stretch it comes nearest at 6.16 eV, where ε is −0.87 + 5.7i across c and 1.0 + 6.1i along c."]}, "run_times": {"this_property": ["r²SCAN single point with independent-particle optics (10 atoms, 392 k-points, 196-point k-mesh for the optics, 183 bands, k·p interpolation between the k-points): 95 s on 4 vCPUs (AMD EPYC)."]}}